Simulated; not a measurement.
{"formula": "ZrBi2", "space_group": "C2/m", "property": "optical response and colour of a metal", "method": {"name": "r²SCAN+rVV10", "program": "dft", "known_error": "In our tests on 21 metals, its reflectance near 633 nm missed the measured one by 4 percentage points in the median, but by 19 to 28 in copper, TiN and AuAl₂, and in an earlier test by 38 in VN."}, "notes": ["The spectrum is that of independent particles, without local fields or spin–orbit coupling. The free electrons' damping isn't calculated, but taken as 0.1 eV. The transitions between bands are smeared by 0.1 eV, and their lifetimes, which would smooth peaks and dips, are left out.", "A reflectance is a flat surface's at normal incidence, and the colour is that of its mirror reflection in daylight. They and ε are means over polarisations. The film is free-standing and has that mean ε, and the sunlight is AM1.5G. The sphere is far smaller than the wavelength, and a value for a range is a mean over photon energy. The dip is the lowest clear local minimum from 390 to 750 nm, and its place is only rough.", "The lowest plasmon is taken as the first energy at which ε₁ rises through zero with an ε₂ under 2, or under 5 if that zero is sharp. The strongest peak of energy loss can lie far higher. Over 8 eV ε₁ often grazes zero, so the plasmon can be many eV wide, and another zero could have counted. Its energy hasn't been tested against measurement."], "caution": "The crystal's structure or ground state is in some doubt; see the notes after the results.", "structure": {"cell": {"a": 10.804, "b": 4.028, "c": 8.214, "beta": 113.59}, "sites": [["Zr", "4i", 0.1592, 0, 0.1673], ["Bi", "4i", 0.1584, 0, 0.5481], ["Bi", "4i", 0.4373, 0, 0.149]], "relaxed_in": "r²SCAN+rVV10", "starting_structure": "a calculated one from the Alexandria database"}, "values": {"unscreened_plasma_energy_of_free_electrons_eV": 2.63, "least_unscreened_plasma_energy_over_polarisations_eV": 2.23, "polarisation_of_plasmon_and_onset": "in the direction in which the crystal conducts best", "lowest_plasmon_eV": 15.67, "interband_onset_eV": null, "reflectance_percent": {"450 nm": 52, "550 nm": 50, "633 nm": 49, "650 nm": 50}, "permittivity_at_633_nm": {"ε1": 6.3, "ε2": 20}, "dip_in_reflectance": {"wavelength_nm": 610, "reflectance_percent": 49}, "interband_ε2": {"0.5 eV": 70, "0.75 eV": 54, "1 eV": 34, "1.25 eV": 27, "1.5 eV": 22, "2 eV": 19, "3 eV": 19, "5 eV": 11}, "colour_CIELAB": {"L*": 76, "a*": -1, "b*": -2, "C*": 2}, "sunlight_absorbed_by_an_opaque_piece_percent": 45, "daylight_through_a_10_nm_film_percent": 21, "width_of_hyperbolic_range_eV": 0.0, "absorption_of_a_small_sphere_in_water_um2_per_um3": {"400 to 700 nm": 11, "700 to 1350 nm": 4.9}, "mean_interband_ε2_from_800_to_2500_nm": 39}, "ground_state": {"method": "r²SCAN+rVV10", "program": "dft", "energy_above_hull_meV_per_atom": 35, "magnetic_order": "none"}, "notes_on_the_results": {"notes": ["The free electrons' plasma energy is 2.63 eV (3.2 at 24° from a, 2.3 along b and 2.2 at 47° from c). The plasmon is given for light polarised in the direction in which the crystal conducts best. That polarisation's ε₁ first rises through zero at 0.40 eV, but with an ε₂ of 119 that is too damped to count as a plasmon. The lowest zero that is sharp, or has little loss, is the plasmon at 15.67 eV.", "For light polarised in the direction in which the crystal conducts best, the ε₂ of the transitions between bands is already over 1 at 0.3 eV, the lowest energy that is looked at, so no onset is given. A clear window, in which it stays under 1 just above the plasmon, is looked for only where the plasmon lies under 5 eV.", "At 633 nm, depending on the polarisation, the reflectance runs from 46 to 54%, a contrast of 7 points by the unrounded values.", "The absorption of a small sphere of it in water has no strong, clear peak between 0.5 and 5 eV, but rises to 50 μm² per μm³ by 5 eV. The sphere's plasmon needs ε₁ near −3.5 and a small ε₂.", "From 0.46 eV to 1.93 eV, ε₁ is negative for one polarisation and positive for another, and that is the widest of several such stretches. But to count as hyperbolic it has to be larger in size than ε₂ in both, and no such range is 0.05 eV wide. Within that stretch it comes nearest at 1.40 eV, where ε is −12 + 27i at 30° from c and 12 + 25i at 53° from a.", "The remaining notes are on the crystal's structure and ground state.", "The crystal lies 35 meV per atom above another structure of this formula, one from the Materials Project in space group Pnnm."]}, "run_times": {"this_property": ["r²SCAN+rVV10 single point with independent-particle optics (6 atoms, 432 k-points, 99 bands, k·p interpolation between the k-points): 44 s on 16 vCPUs (Intel Xeon)."]}}